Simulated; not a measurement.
{"material": "amorphous SiO₂/largely crystalline HfO₂ with an oxide layer of 75% Dy and 25% Rb", "family": "dipole layers between amorphous silica and largely crystalline hafnia", "design": {"dopant": "Rb", "codopant": "Dy", "share": 75}, "added_cations_1e14_per_cm2": {"Dy": 5.44, "Rb": 1.81}, "method": "Learned potentials made this structure. NEP89 quenched the two films, and PET-MAD relaxed them, and then, with every mass set to 25 u, melted the middle of the stack at 5000 K, held it at 3200 K for 4.5 ps, cooled it to 1400 K in 9 ps and then to 100 K, and relaxed it. r²SCAN in our DFT code at 500 eV (PAW, Γ point, dipole correction) then relaxed it for up to 12 steps, towards 0.12 eV/Å. Atoms tagged 0 stayed where the potentials put them, and those tagged 2 moved as one body. The undoped stacks' and crystalline oxides' values were calculated beforehand in our DFT code, with the same PAW files. A threshold shift is the vacuum step of a blank, which is the same stack with a layer of HfO₂, less this stack's. The learned potential is poor for open 4f shells, so it melted Y in place of Dy, and only the DFT relaxation tells the two apart. There Dy is trivalent, with its 4f electrons held in the core, so their levels are left out of the gap.", "check_against_measurements": "This method missed its check: for six elements, differences between mean shifts were 0.32 V off, where 0.25 was allowed and predicting no change gives 0.44. That supports a large change's direction, and not its size. The other quantities are unchecked. Measured with Dy alone, in other stacks: about −0.25 V from a 1 nm cap, of which an unknown share reached the interface (Van Elshocht et al., Journal of Vacuum Science and Technology B 27, 209, 2009). No measured shift was compared for Rb.", "limits": "There is no silicon channel, gate metal or fixed charge, and the layer was put at the interface by hand. The potentials have no explicit long-range electrostatics. PET-MAD's energies favour large dipoles more than r²SCAN's do, so it probably exaggerates differences between layers. The slab's free faces can set its gap. The melt's height is fixed by an assumed volume for each oxide, which the added thickness mostly repeats.", "note": "This is one small glass. Its step scatters from glass to glass by 0.6 to 1.2 V, depending on the layer, so only the mean of many is a prediction. A state's shares are as our DFT code divides it among the atoms, and another division would give other shares.", "caution": "Some of these results are doubtful; see the notes after them.", "zero_of_the_shifts": "The blank only adds HfO₂ to HfO₂, which should shift nothing, yet its vacuum step lies 0.26 ± 0.05 V from that of the stack with no layer, for an unknown cause. So the zero of these shifts is unsure by about that much, and those from the blank were mostly more negative than the measured ones.", "threshold_shift_of_all_cells_V": {"mean": -0.789, "standard_error": 0.092, "cells": 127, "mean_from_the_stack_with_no_layer": -0.521}, "r2SCAN": {"vacuum_step_hafnia_less_silica_eV": -0.548, "slab_gap_eV": 4.188, "highest_filled_state_shares": {"Si": 0.0, "O": 0.94, "Hf": 0.04, "Dy": 0.02, "Rb": 0.0}, "lowest_empty_state_shares": {"Si": 0.0, "O": 0.38, "Hf": 0.62, "Dy": 0.0, "Rb": 0.0}, "threshold_shift_V": -1.369, "largest_force_left_eV_per_angstrom": 0.777, "dopants": {"Dy": {"effective_coordination_number": 5.66, "oxygen_bond_angstrom": 2.272, "share_of_its_oxygens_on_Si": 0.31, "share_of_its_oxygens_on_Hf": 0.76}, "Rb": {"effective_coordination_number": 6.59, "oxygen_bond_angstrom": 2.997, "share_of_its_oxygens_on_Si": 0.73, "share_of_its_oxygens_on_Hf": 0.27}}, "Si_O_Si_bridges": 44, "oxygens_on_one_Si": 8, "O_O_bonds": 0}, "structure_from_the_learned_potentials": {"cell_angstrom": [10.5, 10.5, 29.0], "elements": "Si Si O O Si O Si O O O O O Si O O O Si O O O O Si O O Si O O O O O Si O O O O O O Si O O Si O O O Si O O O O O O Si O Si O O O Si O Si Si O Si Si Si Si Si O Si O Si O O O O Hf O Hf O O Hf O O Hf Hf Hf O Hf Hf O Hf O O O O O O O O Hf Hf O O O Hf Hf O Hf O O O O O Hf O O Hf Hf O O O Hf O O O O O Hf O O O Hf Hf O O O O Hf Hf Hf O O O O Dy O Dy O O Dy O O Dy O Rb Dy O O O O Dy Rb", "tags": "111011001010100101001111001110011000111011100111001000000111101000000110222122221111121121111222212122212212221121122211112111211122212211212121111111111111111111", "positions_angstrom": [[9.41, 8.344, 11.555], [0.13, 4.211, 11.483], [9.34, 7.544, 10.085], [8.092, 8.083, 7.751], [0.096, 2.348, 8.949], [8.401, 2.728, 17.742], [3.524, 4.917, 7.776], [3.116, 3.634, 6.832], [1.64, 9.602, 9.979], [4.098, 6.416, 5.284], [3.819, 3.346, 11.336], [0.769, 2.7, 5.855], [0.439, 0.061, 10.588], [2.774, 8.664, 6.254], [2.64, 6.227, 7.417], [7.59, 1.338, 9.721], [5.498, 5.743, 5.917], [10.484, 3.117, 10.331], [1.29, 6.825, 5.329], [4.812, 10.078, 5.848], [4.045, 8.603, 10.52], [3.132, 4.792, 10.931], [9.437, 5.248, 11.173], [3.694, 0.692, 10.71], [6.309, 0.128, 6.043], [5.06, 5.32, 7.423], [5.564, 5.094, 13.437], [1.597, 4.822, 11.428], [3.279, 4.693, 9.328], [6.863, 2.955, 7.486], [2.055, 2.389, 6.811], [5.161, 2.175, 9.19], [1.028, 0.706, 11.922], [10.346, 6.828, 7.67], [1.585, 2.335, 8.37], [8.13, 5.674, 8.764], [10.072, 1.323, 14.359], [7.399, 2.221, 11.082], [5.906, 1.842, 11.644], [6.619, 6.899, 5.86], [9.327, 2.441, 13.465], [10.335, 0.823, 9.275], [5.487, 7.61, 12.656], [3.594, 10.123, 8.284], [2.75, 7.057, 6.023], [7.435, 3.706, 10.474], [6.991, 6.077, 11.3], [8.063, 8.347, 12.405], [6.418, 1.572, 5.283], [9.166, 7.465, 5.429], [8.48, 1.874, 12.192], [3.431, 10.082, 6.677], [10.021, 4.987, 5.918], [7.791, 7.989, 6.143], [2.642, 0.963, 6.313], [6.151, 4.342, 5.309], [6.517, 0.387, 7.628], [4.004, 7.735, 11.973], [9.565, 9.817, 10.95], [3.224, 9.858, 9.864], [4.561, 2.054, 10.699], [9.66, 3.036, 7.838], [8.001, 5.215, 10.395], [9.029, 7.041, 8.59], [10.364, 6.546, 6.059], [6.956, 3.012, 5.853], [6.589, 1.735, 8.513], [8.534, 3.008, 5.456], [9.867, 3.431, 6.264], [10.367, 3.572, 12.949], [6.492, 6.297, 12.884], [7.341, 9.453, 5.59], [5.874, 7.324, 23.71], [8.266, 9.073, 21.703], [3.067, 0.323, 23.658], [5.53, 3.978, 18.304], [5.545, 2.074, 21.9], [9.683, 0.32, 22.189], [5.874, 0.324, 23.711], [3.017, 9.075, 21.701], [10.287, 7.153, 17.883], [9.494, 0.403, 20.097], [1.767, 3.605, 19.855], [3.041, 2.061, 19.343], [1.618, 2.562, 15.662], [7.018, 9.073, 23.288], [1.488, 8.39, 18.199], [8.233, 2.028, 19.645], [4.432, 7.324, 22.184], [10.389, 3.643, 16.002], [2.936, 9.234, 19.496], [1.938, 0.39, 18.816], [3.84, 7.284, 19.896], [5.545, 5.573, 21.898], [3.016, 2.075, 21.701], [0.625, 0.32, 23.714], [3.016, 5.577, 21.702], [6.385, 5.91, 18.86], [8.315, 3.824, 23.663], [8.079, 5.363, 19.674], [1.77, 5.571, 23.289], [5.874, 3.825, 23.712], [0.295, 9.072, 21.901], [4.128, 9.123, 17.909], [7.019, 5.573, 23.289], [1.77, 2.071, 23.289], [10.401, 1.187, 17.153], [7.019, 2.072, 23.289], [0.624, 3.822, 23.717], [3.065, 3.823, 23.657], [9.542, 9.098, 17.893], [2.148, 2.77, 17.525], [8.266, 2.075, 21.704], [5.164, 7.327, 18.016], [9.673, 6.769, 16.009], [3.066, 7.324, 23.66], [9.682, 7.321, 22.189], [4.433, 3.824, 22.185], [4.008, 5.376, 17.889], [9.454, 3.774, 20.103], [6.916, 3.61, 19.751], [2.804, 5.346, 19.575], [0.294, 5.571, 21.902], [3.028, 3.656, 14.939], [9.068, 5.388, 17.971], [9.2, 7.283, 19.873], [0.294, 2.072, 21.904], [8.778, 1.652, 16.109], [4.247, 3.862, 20.025], [4.734, 2.119, 18.066], [0.626, 7.321, 23.714], [1.771, 9.07, 23.288], [9.682, 3.821, 22.19], [6.72, 8.589, 18.471], [8.315, 7.324, 23.663], [8.315, 0.322, 23.661], [7.065, 0.462, 19.399], [8.342, 9.259, 19.477], [4.434, 0.325, 22.186], [0.963, 10.067, 17.021], [5.544, 9.074, 21.898], [4.154, 0.321, 20.075], [8.266, 5.576, 21.704], [0.061, 8.127, 12.695], [9.056, 8.1, 14.402], [5.248, 7.121, 16.129], [4.558, 5.239, 15.317], [2.146, 0.561, 15.532], [0.259, 9.199, 15.349], [0.216, 3.72, 18.238], [3.028, 8.519, 12.954], [1.152, 5.772, 18.509], [5.73, 0.121, 17.789], [7.696, 6.324, 14.039], [6.704, 9.092, 10.11], [8.382, 4.944, 15.791], [6.22, 4.268, 16.42], [8.207, 3.004, 14.536], [3.697, 6.185, 11.492], [7.214, 0.49, 16.182], [1.46, 9.853, 13.602], [5.304, 1.952, 14.359]]}, "structure_after_r2SCAN": {"cell_angstrom": [10.5, 10.5, 29.0], "elements": "Si Si O O Si O Si O O O O O Si O O O Si O O O O Si O O Si O O O O O Si O O O O O O Si O O Si O O O Si O O O O O O Si O Si O O O Si O Si Si O Si Si Si Si Si O Si O Si O O O O Hf O Hf O O Hf O O Hf Hf Hf O Hf Hf O Hf O O O O O O O O Hf Hf O O O Hf Hf O Hf O O O O O Hf O O Hf Hf O O O Hf O O O O O Hf O O O Hf Hf O O O O Hf Hf Hf O O O O Dy O Dy O O Dy O O Dy O Rb Dy O O O O Dy Rb", "tags": "111011001010100101001111001110011000111011100111001000000111101000000110222122221111121121111222212122212212221121122211112111211122212211212121111111111111111111", "positions_angstrom": [[9.34, 8.22, 11.662], [0.06, 4.253, 11.492], [9.261, 7.666, 10.07], [8.092, 8.083, 7.751], [0.096, 2.349, 8.971], [7.607, 1.71, 17.118], [3.524, 4.917, 7.776], [3.116, 3.634, 6.832], [1.699, 9.601, 9.925], [4.098, 6.416, 5.284], [3.766, 3.263, 11.271], [0.769, 2.7, 5.855], [0.623, 0.09, 10.663], [2.774, 8.664, 6.254], [2.64, 6.227, 7.417], [7.623, 1.327, 9.659], [5.498, 5.743, 5.917], [10.474, 3.215, 10.285], [1.29, 6.825, 5.329], [4.812, 10.078, 5.848], [4.061, 8.524, 10.464], [3.07, 4.704, 10.911], [9.421, 5.34, 11.136], [3.847, 0.598, 10.713], [6.309, 0.128, 6.043], [5.06, 5.32, 7.423], [5.392, 4.791, 12.966], [1.576, 4.734, 11.546], [3.178, 4.637, 9.299], [6.863, 2.955, 7.486], [2.055, 2.389, 6.811], [5.182, 2.192, 9.197], [1.329, 0.774, 11.91], [10.346, 6.828, 7.67], [1.585, 2.335, 8.37], [8.13, 5.674, 8.764], [10.288, 1.056, 14.011], [7.446, 2.168, 11.041], [5.969, 1.814, 11.638], [6.619, 6.899, 5.86], [9.397, 2.16, 13.268], [10.334, 0.841, 9.44], [5.35, 7.465, 12.636], [3.594, 10.123, 8.284], [2.75, 7.057, 6.023], [7.504, 3.685, 10.537], [6.898, 6.103, 11.129], [7.935, 8.481, 12.378], [6.418, 1.572, 5.283], [9.166, 7.465, 5.429], [8.646, 1.639, 11.935], [3.431, 10.082, 6.677], [10.021, 4.987, 5.918], [7.791, 7.989, 6.143], [2.642, 0.963, 6.313], [6.151, 4.342, 5.309], [6.517, 0.387, 7.628], [3.892, 7.65, 11.905], [9.982, 9.696, 11.381], [3.286, 9.819, 9.858], [4.606, 2.021, 10.71], [9.66, 3.036, 7.838], [7.983, 5.209, 10.367], [9.029, 7.041, 8.59], [10.364, 6.546, 6.059], [6.956, 3.012, 5.853], [6.589, 1.735, 8.513], [8.534, 3.008, 5.456], [9.867, 3.431, 6.264], [10.122, 3.572, 12.911], [6.29, 6.082, 12.695], [7.341, 9.453, 5.59], [5.969, 6.466, 23.196], [8.362, 8.215, 21.189], [3.162, -0.535, 23.144], [5.8, 3.011, 17.722], [5.64, 1.216, 21.385], [9.779, -0.538, 21.674], [5.969, -0.534, 23.196], [3.112, 8.216, 21.187], [10.307, 6.446, 17.494], [9.557, -0.528, 19.641], [1.891, 2.88, 19.422], [3.119, 1.318, 18.882], [1.574, 1.953, 15.202], [7.113, 8.215, 22.774], [1.406, 7.818, 17.694], [8.456, 1.141, 18.987], [4.527, 6.465, 21.67], [10.5, 3.141, 15.65], [2.955, 8.453, 19.006], [1.861, -0.316, 18.566], [3.897, 6.48, 19.377], [5.64, 4.715, 21.384], [3.111, 1.216, 21.187], [0.72, -0.538, 23.2], [3.111, 4.718, 21.187], [6.473, 5.062, 18.318], [8.41, 2.966, 23.148], [8.118, 4.511, 19.195], [1.865, 4.712, 22.774], [5.969, 2.966, 23.198], [0.39, 8.214, 21.386], [4.136, 8.316, 17.452], [7.114, 4.714, 22.775], [1.865, 1.213, 22.774], [9.852, 0.724, 17.382], [7.114, 1.214, 22.775], [0.719, 2.963, 23.202], [3.16, 2.965, 23.142], [9.463, 8.361, 17.525], [2.112, 1.953, 17.092], [8.361, 1.216, 21.19], [5.191, 6.482, 17.529], [9.577, 6.342, 15.671], [3.161, 6.466, 23.146], [9.777, 6.463, 21.675], [4.528, 2.966, 21.67], [4.136, 4.503, 17.364], [9.538, 2.918, 19.557], [7.071, 2.765, 19.299], [2.989, 4.548, 19.056], [0.389, 4.713, 21.388], [3.081, 2.859, 14.468], [9.128, 4.591, 17.484], [9.265, 6.451, 19.404], [0.389, 1.214, 21.389], [8.589, 0.689, 15.64], [4.401, 3.001, 19.48], [4.71, 1.299, 17.47], [0.721, 6.463, 23.199], [1.866, 8.212, 22.773], [9.777, 2.963, 21.675], [6.71, 7.757, 18.002], [8.41, 6.466, 23.149], [8.411, -0.536, 23.147], [7.115, -0.37, 19.012], [8.273, 8.423, 19.1], [4.529, -0.533, 21.671], [0.635, 9.626, 16.993], [5.64, 8.216, 21.384], [4.227, -0.501, 19.522], [8.361, 4.717, 21.189], [-0.222, 7.691, 12.881], [8.451, 7.933, 14.49], [5.138, 6.441, 15.64], [4.564, 4.47, 14.914], [1.809, -0.142, 15.403], [-0.596, 9.477, 15.252], [0.372, 3.109, 17.83], [2.831, 8.43, 12.793], [1.304, 5.131, 18.061], [5.728, -0.686, 17.435], [7.5, 6.021, 13.8], [6.674, 9.067, 10.054], [8.418, 4.401, 15.342], [6.317, 3.693, 15.868], [8.177, 2.323, 14.341], [3.604, 6.137, 11.363], [7.098, -0.596, 15.528], [1.01, 9.544, 13.431], [4.854, 0.647, 14.06]]}, "notes_on_the_results": {"known_limit": "Where our DFT code holds a lanthanide's 4f shell in the core, it uses pslibrary's PAW files with an added f projector. That projector was set by agreement with VASP, so a repeat in VASP isn't wholly independent. "}, "run_times": ["melt and quench of 2 cells with the learned potential PET-MAD, 64 runs (162 atoms): 2,013 to 7,165 s each on 4 vCPUs (AMD EPYC, Intel Xeon).", "r²SCAN relaxation in our DFT code, 127 runs (162 atoms): 134 to 1,082 s each on 16 vCPUs (AMD EPYC, Intel Xeon).", "HSE06 single point in our DFT code, 4 runs (162 atoms): 441 to 840 s each on 16 vCPUs (AMD EPYC, Intel Xeon)."]}